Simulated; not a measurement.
{"material": "amorphous SiO₂/largely crystalline HfO₂ with an oxide layer of 75% Yb and 25% Ba", "family": "dipole layers between amorphous silica and largely crystalline hafnia", "design": {"dopant": "Ba", "codopant": "Yb", "share": 75}, "added_cations_1e14_per_cm2": {"Ba": 1.81, "Yb": 5.44}, "method": "Learned potentials made this structure. NEP89 quenched the two films, and PET-MAD relaxed them, and then, with every mass set to 25 u, melted the middle of the stack at 5000 K, held it at 3200 K for 4.5 ps, cooled it to 1400 K in 9 ps and then to 100 K, and relaxed it. r²SCAN in VASP at 420 eV (PAW, Γ point, dipole correction) then relaxed it for up to 12 steps, towards 0.12 eV/Å. Atoms tagged 0 stayed where the potentials put them, and those tagged 2 moved as one body. A threshold shift is the vacuum step of a blank, which is the same stack with a layer of HfO₂, less this stack's. The learned potential is poor for open 4f shells, so it melted Lu in place of Yb, and only the DFT relaxation tells the two apart. There Yb is trivalent, with its 4f electrons held in the core, so their levels are left out of the gap. Our DFT code has no PAW file of Eu, Gd or Yb with 4f in the core, so VASP calculated these cells. The undoped ones are our DFT code's.", "check_against_measurements": "This method missed its check: for six elements, differences between mean shifts were 0.32 V off, where 0.25 was allowed and predicting no change gives 0.44. That supports a large change's direction, and not its size. The other quantities are unchecked. No measured shift was compared for Ba. No measured shift was compared for Yb.", "limits": "There is no silicon channel, gate metal or fixed charge, and the layer was put at the interface by hand. The potentials have no explicit long-range electrostatics. PET-MAD's energies favour large dipoles more than r²SCAN's do, so it probably exaggerates differences between layers. The slab's free faces can set its gap. The melt's height is fixed by an assumed volume for each oxide, which the added thickness mostly repeats.", "note": "This is one small glass. Its step scatters from glass to glass by 0.6 to 1.2 V, depending on the layer, so only the mean of many is a prediction. A state's shares are of its weight inside VASP's PAW spheres, and another division would give other shares.", "zero_of_the_shifts": "The blank only adds HfO₂ to HfO₂, which should shift nothing, yet its vacuum step lies 0.26 ± 0.05 V from that of the stack with no layer, for an unknown cause. So the zero of these shifts is unsure by about that much, and those from the blank were mostly more negative than the measured ones.", "threshold_shift_of_all_cells_V": {"mean": -0.688, "standard_error": 0.084, "cells": 128, "mean_from_the_stack_with_no_layer": -0.423}, "r2SCAN": {"vacuum_step_hafnia_less_silica_eV": 0.04, "slab_gap_eV": 3.822, "highest_filled_state_shares": {"O": 0.9, "Si": 0.0, "Hf": 0.07, "Yb": 0.03, "Ba": 0.0}, "lowest_empty_state_shares": {"O": 0.57, "Si": 0.32, "Hf": 0.01, "Yb": 0.1, "Ba": 0.0}, "threshold_shift_V": -1.406, "largest_force_left_eV_per_angstrom": 0.166, "dopants": {"Ba": {"effective_coordination_number": 6.46, "oxygen_bond_angstrom": 2.747, "share_of_its_oxygens_on_Si": 0.56, "share_of_its_oxygens_on_Hf": 0.75}, "Yb": {"effective_coordination_number": 5.3, "oxygen_bond_angstrom": 2.208, "share_of_its_oxygens_on_Si": 0.39, "share_of_its_oxygens_on_Hf": 0.7}}, "Si_O_Si_bridges": 42, "oxygens_on_one_Si": 12, "O_O_bonds": 0}, "structure_from_the_learned_potentials": {"cell_angstrom": [10.5, 10.5, 29.0], "elements": "O O O O O Si Si O Si Si Si Si O O O O O O Si O O O Si O Si Si O Si Si O O O O O O Si O O O O Si O O O O Si Si Si O O O Si Si Si O O O O O O O Si O O O Si O O Si Si O O Hf O O O Hf Hf O O O O Hf O O Hf O O Hf O Hf O O O Hf O O O O O Hf Hf O O O O O O O Hf O O O O O O O Hf Hf Hf Hf O O O O O Hf O O Hf Hf O O Hf Hf O O Hf Hf O Hf Hf O O O Yb O O Yb O O Yb O Yb O O O O Ba Yb O Yb Ba", "tags": "0001110111010010110000111011001110100011000101001010110000100111100011111221121121211121112222111222211222222112111211222111222222121121121112211111111111111111111", "positions_angstrom": [[0.65, 7.372, 8.512], [7.923, 1.244, 8.741], [8.606, 9.774, 5.728], [4.264, 10.438, 17.592], [3.126, 10.452, 10.674], [8.054, 6.658, 9.808], [7.054, 9.508, 6.17], [6.936, 6.22, 10.988], [8.304, 2.802, 9.1], [4.306, 3.717, 12.089], [3.577, 5.791, 7.103], [5.833, 10.332, 13.743], [9.646, 9.429, 8.036], [1.666, 3.479, 5.176], [8.932, 7.987, 10.02], [0.365, 2.667, 7.274], [4.302, 2.127, 11.719], [1.888, 5.678, 11.056], [6.63, 6.561, 6.906], [2.725, 1.775, 6.797], [2.504, 6.864, 6.504], [7.392, 6.573, 8.35], [0.295, 8.717, 15.316], [0.964, 1.297, 11.182], [7.828, 4.756, 11.205], [6.426, 0.661, 8.478], [5.556, 0.593, 9.84], [0.597, 2.798, 10.63], [10.016, 9.482, 6.467], [9.395, 3.806, 5.403], [9.786, 2.721, 9.736], [9.011, 5.384, 10.21], [0.918, 5.639, 13.653], [0.58, 0.2, 6.284], [5.053, 10.226, 12.303], [1.262, 1.297, 7.287], [8.175, 3.65, 7.716], [7.003, 2.709, 5.477], [7.366, 3.439, 10.32], [4.177, 4.503, 10.653], [0.353, 3.848, 6.127], [1.536, 0.612, 8.716], [5.041, 6.431, 7.194], [6.378, 8.802, 13.91], [3.737, 4.37, 6.357], [1.491, 4.861, 12.414], [5.783, 1.675, 5.786], [3.136, 2.977, 5.792], [8.116, 4.624, 12.754], [4.432, 2.27, 5.059], [9.741, 8.938, 16.633], [7.929, 3.869, 6.13], [2.73, 4.79, 9.965], [1.596, 0.124, 10.233], [6.676, 9.743, 7.743], [6.801, 7.912, 6.001], [5.627, 1.62, 7.42], [6.175, 0.134, 5.344], [5.484, 4.248, 13.03], [0.434, 5.36, 6.744], [0.163, 8.031, 6.051], [10.25, 8.521, 9.234], [0.69, 9.291, 10.311], [1.507, 3.683, 15.904], [1.691, 7.968, 15.761], [0.928, 6.899, 6.957], [2.892, 5.455, 8.534], [7.207, 5.324, 6.019], [4.542, 0.639, 11.1], [4.733, 0.888, 16.344], [1.875, 3.398, 9.819], [3.62, 2.029, 16.14], [10.389, 0.458, 17.103], [1.54, 10.429, 21.928], [10.284, 8.034, 23.938], [5.404, 5.484, 18.6], [5.353, 5.611, 16.534], [3.288, 1.345, 22.412], [6.915, 3.78, 19.896], [10.2, 1.075, 20.332], [6.789, 10.476, 23.883], [9.874, 9.015, 19.701], [10.286, 6.594, 22.415], [10.386, 5.916, 16.21], [3.548, 4.829, 16.892], [8.335, 5.332, 19.636], [5.036, 7.708, 22.124], [6.551, 9.197, 19.353], [1.39, 0.197, 19.801], [6.288, 1.195, 16.696], [5.037, 9.182, 23.513], [8.548, 5.18, 21.929], [3.287, 10.476, 23.884], [8.534, 7.706, 22.127], [10.077, 3.929, 16.695], [3.871, 8.952, 19.577], [6.363, 3.806, 16.51], [6.783, 8.034, 23.941], [5.036, 2.46, 22.121], [6.788, 5.225, 23.884], [5.037, 3.931, 23.512], [1.741, 5.451, 19.71], [6.82, 6.545, 20.402], [10.29, 5.225, 23.888], [3.287, 5.226, 23.886], [3.288, 8.036, 23.939], [8.548, 10.428, 21.929], [1.539, 5.178, 21.929], [10.289, 10.474, 23.886], [8.382, 10.247, 19.857], [6.97, 6.229, 15.098], [8.537, 2.457, 22.126], [3.586, 6.312, 20.326], [8.695, 3.784, 18.206], [8.544, 0.736, 18.086], [1.536, 7.707, 22.128], [8.357, 6.654, 18.208], [5.254, 7.456, 19.444], [3.285, 6.596, 22.414], [6.784, 6.596, 22.415], [1.537, 9.181, 23.514], [4.245, 6.345, 14.872], [10.016, 1.991, 16.042], [9.894, 8.028, 14.205], [5.042, 10.433, 21.928], [10.289, 2.784, 23.936], [8.537, 9.18, 23.514], [6.785, 2.786, 23.937], [1.54, 2.457, 22.124], [1.539, 3.93, 23.513], [7.011, 2.557, 18.131], [3.289, 2.785, 23.938], [6.767, 1.124, 20.221], [4.943, 4.219, 20.013], [6.786, 1.347, 22.413], [0.944, 4.278, 18.301], [3.196, 1.024, 20.302], [8.54, 3.93, 23.513], [4.95, 0.248, 19.594], [5.002, 2.422, 18.778], [2.629, 3.14, 17.628], [10.288, 1.344, 22.412], [5.038, 5.181, 21.927], [3.006, 3.812, 19.597], [2.857, 4.018, 12.854], [5.776, 6.741, 13.542], [0.735, 10.289, 15.249], [6.751, 1.158, 13.832], [9.217, 5.993, 14.392], [10.28, 6.112, 20.151], [4.707, 10.46, 14.976], [2.076, 5.811, 15.591], [8.827, 4.029, 15.128], [7.039, 3.242, 14.418], [5.036, 7.574, 17.397], [1.344, 1.535, 18.151], [1.294, 9.57, 18.152], [0.428, 3.667, 11.992], [7.151, 8.902, 16.502], [3.021, 8.576, 17.469], [1.891, 6.87, 18.305], [10.303, 7.544, 18.237], [1.664, 1.839, 14.195]]}, "structure_after_r2SCAN": {"cell_angstrom": [10.5, 10.5, 29.0], "elements": "O O O O O Si Si O Si Si Si Si O O O O O O Si O O O Si O Si Si O Si Si O O O O O O Si O O O O Si O O O O Si Si Si O O O Si Si Si O O O O O O O Si O O O Si O O Si Si O O Hf O O O Hf Hf O O O O Hf O O Hf O O Hf O Hf O O O Hf O O O O O Hf Hf O O O O O O O Hf O O O O O O O Hf Hf Hf Hf O O O O O Hf O O Hf Hf O O Hf Hf O O Hf Hf O Hf Hf O O O Yb O O Yb O O Yb O Yb O O O O Ba Yb O Yb Ba", "tags": "0001110111010010110000111011001110100011000101001010110000100111100011111221121121211121112222111222211222222112111211222111222222121121121112211111111111111111111", "positions_angstrom": [[0.65, 7.372, 8.512], [7.923, 1.244, 8.741], [8.606, 9.774, 5.728], [4.457, 9.926, 17.442], [3.136, 10.282, 10.643], [8.05, 6.618, 9.808], [7.054, 9.508, 6.17], [6.931, 6.136, 10.962], [8.33, 2.783, 9.09], [4.391, 3.463, 12.009], [3.577, 5.791, 7.103], [6.003, 9.942, 13.599], [9.646, 9.429, 8.036], [1.666, 3.479, 5.176], [8.92, 7.949, 10.019], [0.365, 2.667, 7.274], [4.343, 1.859, 11.753], [2.071, 5.558, 11.103], [6.63, 6.561, 6.906], [2.725, 1.775, 6.797], [2.504, 6.864, 6.504], [7.392, 6.573, 8.35], [0.495, 8.291, 15.171], [1.029, 1.26, 11.157], [7.847, 4.694, 11.176], [6.426, 0.661, 8.478], [5.546, 0.508, 9.802], [0.635, 2.747, 10.585], [10.016, 9.482, 6.467], [9.395, 3.806, 5.403], [9.809, 2.663, 9.714], [9.014, 5.336, 10.161], [1.11, 5.379, 13.718], [0.58, 0.2, 6.284], [5.16, 9.901, 12.18], [1.262, 1.297, 7.287], [8.175, 3.65, 7.716], [7.003, 2.709, 5.477], [7.382, 3.384, 10.301], [4.248, 4.231, 10.55], [0.353, 3.848, 6.127], [1.536, 0.612, 8.716], [5.041, 6.431, 7.194], [6.565, 8.418, 13.736], [3.737, 4.37, 6.357], [1.633, 4.683, 12.424], [5.783, 1.675, 5.786], [3.136, 2.977, 5.792], [8.155, 4.57, 12.714], [4.432, 2.27, 5.059], [9.932, 8.461, 16.48], [7.929, 3.869, 6.13], [2.806, 4.682, 9.932], [1.62, 0.067, 10.216], [6.676, 9.743, 7.743], [6.801, 7.912, 6.001], [5.627, 1.62, 7.42], [6.175, 0.134, 5.344], [5.625, 3.959, 12.893], [0.434, 5.36, 6.744], [0.163, 8.031, 6.051], [10.228, 8.504, 9.239], [0.661, 9.278, 10.306], [1.686, 3.213, 15.774], [1.87, 7.526, 15.644], [0.928, 6.899, 6.957], [2.892, 5.455, 8.534], [7.207, 5.324, 6.019], [4.58, 0.4, 11.09], [4.925, 0.405, 16.212], [1.879, 3.347, 9.722], [3.815, 1.547, 16.005], [10.574, -0.051, 17.023], [1.742, 9.864, 21.755], [10.486, 7.469, 23.765], [5.57, 4.954, 18.527], [5.557, 5.12, 16.484], [3.489, 0.78, 22.238], [7.125, 3.24, 19.728], [10.428, 0.431, 20.147], [6.99, 9.91, 23.71], [9.764, 8.305, 19.427], [10.487, 6.029, 22.242], [10.538, 5.437, 16.175], [3.786, 4.27, 16.788], [8.517, 4.796, 19.472], [5.237, 7.143, 21.951], [6.677, 8.683, 19.222], [1.694, -0.29, 19.649], [6.487, 0.69, 16.56], [5.238, 8.616, 23.34], [8.749, 4.615, 21.756], [3.488, 9.911, 23.711], [8.735, 7.141, 21.954], [10.259, 3.419, 16.553], [4.015, 8.458, 19.447], [6.585, 3.326, 16.37], [6.984, 7.469, 23.768], [5.238, 1.894, 21.948], [6.99, 4.659, 23.71], [5.238, 3.366, 23.339], [1.935, 4.915, 19.534], [7.019, 6.023, 20.243], [10.491, 4.66, 23.715], [3.488, 4.661, 23.713], [3.489, 7.471, 23.766], [8.749, 9.863, 21.756], [1.74, 4.613, 21.756], [10.49, 9.909, 23.713], [8.546, 9.706, 19.71], [7.15, 5.831, 15.081], [8.738, 1.892, 21.953], [3.716, 5.836, 20.182], [8.906, 3.231, 18.058], [8.711, 0.232, 17.953], [1.738, 7.142, 21.955], [8.496, 6.05, 18.011], [5.404, 6.924, 19.368], [3.487, 6.031, 22.24], [6.986, 6.03, 22.242], [1.738, 8.616, 23.341], [4.439, 5.899, 14.858], [10.185, 1.482, 15.972], [10.089, 7.638, 14.042], [5.243, 9.867, 21.755], [10.49, 2.219, 23.763], [8.739, 8.615, 23.34], [6.986, 2.22, 23.764], [1.741, 1.892, 21.951], [1.741, 3.365, 23.34], [7.253, 1.999, 18.003], [3.49, 2.22, 23.765], [6.95, 0.605, 20.071], [5.157, 3.603, 19.87], [6.987, 0.782, 22.24], [1.136, 3.708, 18.157], [3.446, 0.551, 20.164], [8.742, 3.365, 23.34], [5.161, -0.289, 19.445], [5.22, 1.879, 18.624], [2.832, 2.625, 17.489], [10.49, 0.778, 22.239], [5.239, 4.616, 21.754], [3.212, 3.303, 19.436], [2.959, 3.759, 12.781], [5.96, 6.329, 13.514], [0.961, 9.855, 15.174], [6.889, 0.797, 13.674], [9.38, 5.622, 14.379], [10.48, 5.549, 19.951], [4.883, 10.01, 14.83], [2.273, 5.356, 15.651], [9.074, 3.559, 14.918], [7.215, 2.865, 14.326], [5.195, 7.06, 17.334], [1.612, 0.975, 17.987], [1.43, 8.981, 18.13], [0.47, 3.625, 11.927], [7.315, 8.418, 16.428], [3.2, 8.079, 17.363], [2.102, 6.263, 18.031], [10.46, 6.943, 18.0], [1.822, 1.406, 14.082]]}, "run_times": ["melt and quench of 2 cells with the learned potential PET-MAD, 64 runs (163 atoms): 3,443 to 9,035 s each on 4 vCPUs (AMD EPYC, Intel Xeon).", "r²SCAN relaxation in VASP, 128 runs (163 atoms): 1,469 to 5,126 s each on 16 vCPUs (AMD EPYC, Intel Xeon).", "HSE06 single point in VASP, 4 runs (163 atoms): 1,320 to 2,649 s each on 16 vCPUs (AMD EPYC, Intel Xeon)."]}